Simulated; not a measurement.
{"formula": "SrNi9P5", "space_group": "P6_3/mmc", "property": "core-level shift in X-ray photoemission", "of": {"line": "Sr 3d", "reference": "strontium, in space group 225"}, "method": {"name": "r²SCAN without spin–orbit coupling, with a core electron lifted to the Fermi level on one atom in a supercell of 90 atoms, and the valence electrons relaxed (ΔSCF). Our own script subtracts the reference crystal's result", "program": "VASP 6.6.1", "known_error": "In our tests on 43 lines of metals it missed the measured shifts by 0.3 eV on average, and Pd's and Pt's in intermetallics were about 0.6 too high."}, "notes": ["A positive shift is a higher binding energy than the reference's. The initial-state part is from the level's depth in the ground state, and the screening part is positive where the hole is screened less well than in the reference. Satellites, vibrations and surfaces are left out.", "The level's depth is from the crystal's own cell, and the screening part from two runs of the supercell with the same settings, with the hole and without. There the hole's atom is a species of its own, and the others may have softer PAW files.", "The reference was calculated at its measured structure."], "structure": {"cell": {"a": 6.458, "c": 10.688}, "sites": [["Sr", "2a", 0, 0, 0], ["Ni", "6h", 0.2029, 0.4058, 0.25], ["Ni", "12k", 0.4642, 0.9284, 0.6077], ["P", "4f", "1/3", "2/3", 0.0611], ["P", "6h", 0.8263, 0.6526, 0.25]], "relaxed_in": "r²SCAN", "starting_structure": "a calculated one from the Materials Project"}, "values": {"binding_energy_from_the_fermi_level_eV": 133.37, "binding_energy_shift_eV": -0.83, "initial_state_part_eV": -1.25, "screening_part_eV": 0.42, "counted_from": "the Fermi level", "reference_counted_from": "the Fermi level"}, "ground_state": {"method": "r²SCAN", "program": "our DFT code", "energy_above_hull_meV_per_atom": 0, "magnetic_order": "none"}, "run_times": {"this_property": ["VASP, r²SCAN ground state with its core levels, 2 runs: 19 s (1 atom, 16×16×16 k-mesh) and 12 min (30 atoms, 320 k-points) on 16 vCPUs.", "VASP, r²SCAN ΔSCF core-level binding energy from a ground state and a core-hole run, 2 runs: 13 min (27 atoms, 16 k-points) and 24 min (90 atoms, 3×3×3 k-mesh) on 16 vCPUs.", "Together these used 13 vCPU-hours.", "Its runs, timed or not, include those on its reference."]}}